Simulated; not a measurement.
{"material": "amorphous SiO₂/largely crystalline HfO₂ with an oxide layer of 50% Sm and 50% V", "family": "dipole layers between amorphous silica and largely crystalline hafnia", "design": {"dopant": "Sm", "codopant": "V", "share": 50}, "added_cations_1e14_per_cm2": {"Sm": 3.63, "V": 3.63}, "method": "Learned potentials made this structure. NEP89 quenched the two films, and PET-MAD relaxed them, and then, with every mass set to 25 u, melted the middle of the stack at 5000 K, held it at 3200 K for 4.5 ps, cooled it to 1400 K in 9 ps and then to 100 K, and relaxed it. r²SCAN in our DFT code at 500 eV (PAW, Γ point, dipole correction) then relaxed it for up to 12 steps, towards 0.12 eV/Å. Atoms tagged 0 stayed where the potentials put them, and those tagged 2 moved as one body. The undoped stacks' and crystalline oxides' values were calculated beforehand in our DFT code, with the same PAW files. A threshold shift is the vacuum step of a blank, which is the same stack with a layer of HfO₂, less this stack's. The learned potential is poor for open 4f shells, so it melted Y in place of Sm, and only the DFT relaxation tells the two apart. There Sm is trivalent, with its 4f electrons held in the core, so their levels are left out of the gap.", "check_against_measurements": "This method missed its check: for six elements, differences between mean shifts were 0.32 V off, where 0.25 was allowed and predicting no change gives 0.44. That supports a large change's direction, and not its size. The other quantities are unchecked. No measured shift was compared for Sm. No measured shift was compared for V.", "limits": "There is no silicon channel, gate metal or fixed charge, and the layer was put at the interface by hand. The potentials have no explicit long-range electrostatics. PET-MAD's energies favour large dipoles more than r²SCAN's do, so it probably exaggerates differences between layers. The slab's free faces can set its gap. The melt's height is fixed by an assumed volume for each oxide, which the added thickness mostly repeats.", "note": "This is one small glass. Its step scatters from glass to glass by 0.6 to 1.2 V, depending on the layer, so only the mean of many is a prediction. A state's shares are as our DFT code divides it among the atoms, and another division would give other shares.", "caution": "Some of these results are doubtful; see the notes after them.", "zero_of_the_shifts": "The blank only adds HfO₂ to HfO₂, which should shift nothing, yet its vacuum step lies 0.26 ± 0.05 V from that of the stack with no layer, for an unknown cause. So the zero of these shifts is unsure by about that much, and those from the blank were mostly more negative than the measured ones. This layer's mean shift is negative from the blank and positive from the stack with no layer, so the calculation doesn't show which way it moves a threshold.", "threshold_shift_of_all_cells_V": {"mean": -0.241, "standard_error": 0.066, "cells": 127, "mean_from_the_stack_with_no_layer": 0.026}, "r2SCAN": {"vacuum_step_hafnia_less_silica_eV": -0.435, "slab_gap_eV": 2.154, "highest_filled_state_shares": {"O": 0.94, "Si": 0.0, "Hf": 0.05, "V": 0.0, "Sm": 0.0}, "lowest_empty_state_shares": {"O": 0.29, "Si": 0.01, "Hf": 0.01, "V": 0.68, "Sm": 0.01}, "threshold_shift_V": -1.342, "largest_force_left_eV_per_angstrom": 0.211, "dopants": {"Sm": {"effective_coordination_number": 6.43, "oxygen_bond_angstrom": 2.373, "share_of_its_oxygens_on_Si": 0.35, "share_of_its_oxygens_on_Hf": 0.57}, "V": {"effective_coordination_number": 3.82, "oxygen_bond_angstrom": 1.721, "share_of_its_oxygens_on_Si": 0.24, "share_of_its_oxygens_on_Hf": 0.41}}, "Si_O_Si_bridges": 43, "oxygens_on_one_Si": 10, "O_O_bonds": 0}, "structure_from_the_learned_potentials": {"cell_angstrom": [10.5, 10.5, 30.0], "elements": "O O Si O Si Si Si O O O O Si O O O O O O O Si O Si O Si O Si Si O O Si O Si O O O O O Si O O Si O Si Si O O Si O O O O Si Si O O O Si O Si O O O O O O O O Si O Si Si O O O O O Hf O O Hf Hf Hf O O Hf O O O O O Hf O O Hf Hf Hf Hf O O O O O Hf O Hf O O O Hf O O O O O O O Hf Hf Hf Hf Hf O Hf Hf O O O O O O Hf O O Hf O O O Hf O O Hf O O O O O O O V O V O Sm Sm O O V O O Sm O O O O O O Sm V", "tags": "101011100100100101101010100100100100001110111010000001001110011101100010112121111111211222211212121111211221211222221111112121111111211112211111111111111111111111111111", "positions_angstrom": [[3.471, 1.223, 9.936], [4.858, 1.587, 7.619], [4.856, 6.667, 9.487], [4.294, 5.002, 6.697], [9.85, 1.412, 10.902], [4.63, 0.692, 10.878], [8.417, 1.024, 13.741], [9.667, 4.363, 6.101], [8.791, 8.791, 8.245], [9.325, 1.046, 12.383], [9.619, 6.216, 7.765], [8.195, 3.984, 6.722], [4.175, 5.607, 10.491], [8.882, 0.385, 5.15], [7.023, 5.058, 6.366], [9.554, 2.944, 10.467], [2.601, 3.229, 5.885], [6.354, 9.463, 16.36], [7.034, 3.368, 10.733], [2.325, 1.642, 5.986], [8.249, 9.881, 13.974], [7.65, 1.052, 5.996], [9.992, 3.841, 16.181], [9.894, 7.629, 8.501], [3.36, 5.739, 13.061], [5.708, 5.776, 6.954], [1.197, 8.036, 6.225], [2.972, 3.605, 11.518], [0.794, 8.129, 7.823], [0.125, 5.529, 6.671], [5.592, 7.691, 10.466], [8.999, 10.402, 8.25], [2.305, 1.253, 7.589], [1.13, 5.943, 14.965], [0.942, 1.291, 5.244], [7.701, 0.554, 7.548], [5.988, 5.991, 8.541], [3.509, 1.893, 8.496], [5.838, 10.409, 10.082], [6.825, 9.121, 12.162], [3.983, 4.778, 11.873], [0.524, 9.231, 5.373], [5.69, 9.131, 11.098], [4.959, 9.088, 15.687], [7.21, 2.156, 13.248], [8.339, 3.732, 8.319], [7.798, 8.454, 13.273], [3.242, 3.494, 8.506], [4.696, 9.592, 7.062], [5.389, 7.23, 6.292], [7.774, 2.646, 5.943], [4.857, 0.524, 6.361], [4.173, 8.086, 6.97], [8.666, 5.399, 10.628], [3.883, 7.493, 8.463], [3.593, 0.827, 5.377], [8.38, 3.917, 9.972], [2.134, 9.149, 18.126], [9.583, 6.57, 11.337], [1.544, 5.079, 7.331], [6.196, 0.616, 5.462], [5.156, 1.872, 11.784], [2.774, 1.252, 13.037], [10.146, 7.426, 10.081], [0.556, 6.672, 5.604], [9.245, 0.412, 9.77], [4.348, 7.715, 16.382], [10.387, 0.167, 5.73], [2.803, 8.039, 6.109], [2.924, 4.26, 7.1], [6.322, 2.919, 12.127], [10.269, 0.291, 7.34], [5.213, 2.738, 21.228], [8.616, 0.975, 22.007], [6.134, 4.532, 23.026], [4.242, 9.791, 11.707], [1.859, 6.279, 24.003], [5.086, 6.29, 21.57], [3.855, 4.769, 15.83], [1.656, 6.093, 20.34], [6.592, 9.742, 18.333], [3.722, 1.503, 17.007], [5.43, 4.285, 12.585], [8.032, 8.238, 18.29], [9.544, 1.03, 23.781], [7.676, 2.66, 20.479], [0.603, 1.485, 20.393], [6.132, 1.032, 23.033], [8.33, 2.78, 24.128], [3.189, 8.03, 23.964], [7.022, 6.284, 22.408], [0.042, 7.124, 20.371], [0.455, 4.361, 20.347], [1.859, 9.776, 24.007], [4.106, 8.031, 22.086], [7.023, 2.781, 22.408], [2.031, 2.929, 19.712], [8.328, 6.274, 24.123], [1.935, 6.273, 18.321], [6.362, 5.191, 16.228], [5.002, 0.584, 18.441], [10.204, 9.763, 19.827], [9.546, 4.53, 23.768], [7.551, 9.886, 20.332], [5.876, 2.368, 19.193], [3.185, 1.028, 23.954], [0.108, 2.772, 23.065], [7.484, 1.16, 18.367], [7.022, 9.782, 22.411], [8.545, 4.497, 22.004], [2.628, 6.256, 22.181], [8.328, 9.776, 24.134], [0.107, 6.278, 23.067], [0.106, 9.776, 23.076], [6.132, 8.032, 23.035], [0.819, 4.525, 24.841], [4.093, 4.528, 22.123], [4.068, 1.012, 22.139], [0.584, 2.187, 16.809], [8.97, 4.347, 19.876], [0.395, 5.464, 17.054], [3.978, 10.388, 15.744], [9.544, 8.03, 23.777], [8.953, 8.155, 20.056], [3.187, 4.532, 23.953], [3.007, 7.878, 20.26], [3.201, 1.168, 20.33], [2.518, 9.843, 22.036], [4.054, 3.106, 18.407], [1.442, 9.374, 15.381], [3.602, 7.512, 18.31], [5.055, 9.773, 21.594], [0.819, 1.03, 24.85], [9.081, 1.049, 19.933], [7.708, 6.242, 20.338], [5.43, 8.169, 18.874], [3.102, 4.558, 20.345], [1.858, 2.777, 24.001], [0.818, 8.024, 24.848], [8.464, 8.093, 22.056], [1.75, 10.306, 19.944], [6.854, 4.011, 18.523], [9.47, 2.662, 18.615], [2.757, 2.802, 22.196], [9.225, 5.488, 18.197], [1.353, 3.779, 17.901], [4.686, 5.702, 18.207], [2.228, 2.059, 15.801], [4.916, 4.39, 17.001], [0.861, 3.114, 13.187], [0.77, 9.192, 16.876], [7.087, 7.348, 14.186], [5.238, 6.35, 14.577], [6.87, 6.363, 18.26], [2.011, 1.31, 18.246], [5.549, 2.63, 16.594], [1.849, 2.37, 12.187], [0.326, 5.871, 12.176], [8.901, 7.611, 12.371], [2.884, 9.76, 13.76], [10.387, 0.158, 17.15], [1.744, 7.882, 13.177], [0.048, 7.655, 16.933], [0.965, 1.366, 10.991], [8.845, 1.636, 15.162], [4.728, 8.583, 14.147], [7.955, 2.941, 16.725], [1.559, 6.272, 13.386]]}, "structure_after_r2SCAN": {"cell_angstrom": [10.5, 10.5, 30.0], "elements": "O O Si O Si Si Si O O O O Si O O O O O O O Si O Si O Si O Si Si O O Si O Si O O O O O Si O O Si O Si Si O O Si O O O O Si Si O O O Si O Si O O O O O O O O Si O Si Si O O O O O Hf O O Hf Hf Hf O O Hf O O O O O Hf O O Hf Hf Hf Hf O O O O O Hf O Hf O O O Hf O O O O O O O Hf Hf Hf Hf Hf O Hf Hf O O O O O O Hf O O Hf O O O Hf O O Hf O O O O O O O V O V O Sm Sm O O V O O Sm O O O O O O Sm V", "tags": "101011100100100101101010100100100100001110111010000001001110011101100010112121111111211222211212121111211221211222221111112121111111211112211111111111111111111111111111", "positions_angstrom": [[3.528, 1.171, 9.906], [4.858, 1.587, 7.619], [4.85, 6.65, 9.474], [4.294, 5.002, 6.697], [9.901, 1.422, 10.841], [4.722, 0.609, 10.787], [8.513, 0.999, 13.707], [9.667, 4.363, 6.101], [8.791, 8.791, 8.245], [9.315, 1.108, 12.299], [9.619, 6.216, 7.765], [8.195, 3.984, 6.722], [4.158, 5.531, 10.379], [8.882, 0.385, 5.15], [7.023, 5.058, 6.366], [9.715, 2.967, 10.367], [2.601, 3.229, 5.885], [6.327, 9.369, 16.115], [7.202, 3.272, 10.77], [2.325, 1.642, 5.986], [8.333, 9.866, 13.901], [7.65, 1.052, 5.996], [10.032, 3.798, 15.808], [9.894, 7.629, 8.501], [3.329, 5.555, 12.893], [5.708, 5.776, 6.954], [1.197, 8.036, 6.225], [3.067, 3.458, 11.277], [0.794, 8.129, 7.823], [0.125, 5.529, 6.671], [5.583, 7.584, 10.539], [8.999, 10.402, 8.25], [2.305, 1.253, 7.589], [1.164, 5.891, 14.824], [0.942, 1.291, 5.244], [7.701, 0.554, 7.548], [5.988, 5.991, 8.541], [3.509, 1.893, 8.496], [5.889, 10.28, 9.973], [6.962, 9.092, 12.051], [4.005, 4.648, 11.719], [0.524, 9.231, 5.373], [5.754, 9.06, 11.07], [4.952, 8.952, 15.44], [7.263, 2.164, 13.346], [8.339, 3.732, 8.319], [7.883, 8.432, 13.222], [3.242, 3.494, 8.506], [4.696, 9.592, 7.062], [5.389, 7.23, 6.292], [7.774, 2.646, 5.943], [4.857, 0.524, 6.361], [4.173, 8.086, 6.97], [8.662, 5.403, 10.572], [3.883, 7.493, 8.463], [3.593, 0.827, 5.377], [8.469, 3.901, 9.956], [2.073, 9.026, 17.792], [9.613, 6.534, 11.297], [1.544, 5.079, 7.331], [6.196, 0.616, 5.462], [5.345, 1.742, 11.687], [2.951, 1.262, 12.876], [10.178, 7.419, 10.065], [0.556, 6.672, 5.604], [9.228, 0.428, 9.754], [4.353, 7.572, 16.124], [10.387, 0.167, 5.73], [2.803, 8.039, 6.109], [2.924, 4.26, 7.1], [6.417, 2.838, 12.121], [10.269, 0.291, 7.34], [5.2, 2.656, 20.969], [8.604, 0.899, 21.715], [6.13, 4.457, 22.74], [4.312, 9.739, 11.625], [1.856, 6.203, 23.717], [5.059, 6.22, 21.295], [3.77, 4.637, 15.572], [1.613, 5.97, 20.091], [6.53, 9.66, 18.099], [3.631, 1.36, 16.729], [5.454, 4.196, 12.457], [7.981, 8.177, 18.045], [9.541, 0.955, 23.495], [7.703, 2.632, 20.197], [0.568, 1.348, 20.087], [6.129, 0.956, 22.748], [8.327, 2.704, 23.842], [3.185, 7.955, 23.678], [7.018, 6.209, 22.122], [-0.273, 6.54, 19.874], [0.494, 4.157, 20.096], [1.856, 9.7, 23.721], [4.087, 7.962, 21.801], [7.019, 2.706, 22.122], [2.013, 2.816, 19.405], [8.325, 6.199, 23.837], [1.866, 6.16, 18.081], [6.321, 4.988, 15.948], [4.916, 0.471, 18.146], [10.253, 9.536, 19.675], [9.542, 4.455, 23.482], [7.537, 9.793, 20.058], [5.793, 2.228, 18.969], [3.181, 0.953, 23.668], [0.104, 2.697, 22.779], [7.39, 1.074, 18.161], [7.019, 9.707, 22.125], [8.553, 4.457, 21.729], [2.61, 6.18, 21.899], [8.324, 9.701, 23.848], [0.103, 6.202, 22.781], [0.103, 9.701, 22.79], [6.128, 7.957, 22.749], [0.816, 4.45, 24.555], [4.079, 4.455, 21.84], [4.056, 0.928, 21.865], [0.443, 2.032, 16.51], [9.044, 4.342, 19.651], [0.341, 5.337, 16.806], [3.901, 10.189, 15.562], [9.541, 7.955, 23.491], [8.944, 8.021, 19.764], [3.183, 4.457, 23.667], [2.888, 7.787, 19.981], [3.191, 1.09, 20.05], [2.53, 9.759, 21.76], [3.957, 2.973, 18.119], [1.148, 9.26, 15.123], [3.518, 7.402, 18.028], [5.054, 9.695, 21.298], [0.815, 0.955, 24.564], [9.056, 0.955, 19.636], [7.608, 6.132, 20.066], [5.318, 8.114, 18.614], [3.057, 4.486, 20.058], [1.855, 2.702, 23.715], [0.814, 7.949, 24.562], [8.482, 7.99, 21.762], [1.74, 10.216, 19.636], [6.563, 3.87, 18.236], [9.433, 2.573, 18.328], [2.755, 2.722, 21.92], [9.005, 5.198, 17.774], [1.29, 3.642, 17.587], [4.546, 5.591, 17.902], [2.077, 1.752, 15.501], [4.796, 4.204, 16.76], [1.024, 3.108, 13.059], [0.617, 9.058, 16.68], [7.168, 7.325, 14.115], [5.256, 6.198, 14.326], [6.752, 6.271, 17.963], [1.942, 1.179, 17.975], [5.358, 2.5, 16.211], [1.947, 2.3, 12.045], [0.304, 5.707, 12.067], [9.013, 7.584, 12.357], [2.764, 9.707, 13.622], [10.247, -0.01, 17.09], [1.782, 7.706, 12.941], [-0.093, 7.52, 16.799], [1.0, 1.238, 10.94], [9.109, 1.547, 15.087], [4.729, 8.488, 13.894], [7.901, 3.117, 16.47], [1.567, 6.117, 13.228]]}, "notes_on_the_results": {"known_limit": "Where our DFT code holds a lanthanide's 4f shell in the core, it uses pslibrary's PAW files with an added f projector. That projector was set by agreement with VASP, so a repeat in VASP isn't wholly independent. "}, "run_times": ["melt and quench of 2 cells with the learned potential PET-MAD, 64 runs (168 atoms): 2,203 to 5,305 s each on 4 vCPUs (AMD EPYC, Intel Xeon).", "r²SCAN relaxation in our DFT code, 128 runs (168 atoms): 153 to 782 s each on 16 vCPUs (AMD EPYC, Intel Xeon).", "HSE06 single point in our DFT code, 4 runs (168 atoms): 536 to 917 s each on 16 vCPUs (AMD EPYC)."]}